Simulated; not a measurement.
{"formula": "Cs2TlNpCl6", "space_group": "Pmmn", "property": "magnetic ground state among collinear orders", "method": {"name": "r²SCAN+U (U = 1 eV on Np)", "program": "dft", "known_error": "Our tests don't give its error for the magnetic order of a compound of Np or Pu, and it can choose the wrong order, or give one to a crystal that really has none."}, "notes": ["The moments are spins alone, and a site's is that within a sphere whose radius is about 0.4 of its atom's shortest bond.", "The values with spin–orbit coupling rest on a further run, with no atom moved and the spins started along c. All the others leave it out. A small change in an actinide's spin doesn't show that the coupling matters little.", "The moments on neptunium are the spins alone, without the orbital moment, which opposes the spin and is usually as large or larger. The real moments on neptunium, and their order, may be quite different, or they may vanish.", "With spin–orbit coupling a gap in r²SCAN+U is usually too narrow, so it needn't be nearer the real one than the gap without."], "caution": "Some of these results are doubtful; see the notes after them.", "values": {"magnetic_order": "ferromagnetic", "kind_of_order_is_decided_in_this_method": false, "net_moment_μB_per_formula_unit": 4.0, "magnetisation_T": 0.12, "site_moments_μB": {"Np": 3.68}, "with_spin_orbit": {"sizes_of_spin_moments_μB": {"Np": 3.56}, "net_spin_moment_μB_per_formula_unit": 3.88}, "without_it_on_the_same_k_points": {"sizes_of_spin_moments_μB": {"Np": 3.68}, "net_spin_moment_μB_per_formula_unit": 4.0}, "list_of_orders": [{"order": "spins opposed in none of the Np–Np pairs at 7.88 Å, half at 7.92 Å and half at 8.57 Å", "energy_meV_per_magnetic_atom": -0.1}, {"order": "spins opposed in none of the Np–Np pairs at 7.88 Å, none at 7.92 Å and all at 8.57 Å", "energy_meV_per_magnetic_atom": 0.0}, {"order": "spins opposed in none of the Np–Np pairs at 7.88 Å, all at 7.92 Å and none at 8.57 Å", "energy_meV_per_magnetic_atom": 0.0}, {"order": "parallel spins", "energy_meV_per_magnetic_atom": 0}, {"order": "spins opposed in all of the Np–Np pairs at 7.88 Å, half at 7.92 Å and half at 8.57 Å", "energy_meV_per_magnetic_atom": 0.1}]}, "structure": {"origin_choice": 2, "cell": {"a": 7.882, "b": 11.533, "c": 8.688}, "sites": [["Cs", "4e", 0.25, 0.0309, 0.1978], ["Tl", "2a", 0.25, 0.25, 0.7104], ["Np", "2b", 0.25, 0.75, 0.7855], ["Cl", "4e", 0.25, 0.512, 0.796], ["Cl", "4f", 0.0117, 0.25, 0.4193], ["Cl", "4f", 0.5072, 0.25, 0.9858]], "relaxed_in": "r²SCAN+U (U = 1 eV on Np)", "starting_structure": "a calculated one from the Alexandria database"}, "ground_state": {"method": "r²SCAN+U", "program": "dft", "energy_above_hull_meV_per_atom": 34}, "notes_on_the_results": {"notes": ["By their coarse meshes of k-points, the list's energies can be several meV off.", "The magnetic order is undecided, since the lowest states are too close to rank with confidence. One of them has opposed spins and no net moment, and the values are for another. The spins lie 7.9 Å or more apart and hardly couple, so they would be paramagnetic at all but the lowest temperatures.", "This is the lowest state found from six collinear starts. The list's distances and energies, per Np, are from rougher runs with fewer k-points, on the structure relaxed from parallel spins. The differences below zero are too small for those runs to tell, and the lowest had no final run. The list leaves out further states, from 0.0 up.", "The electrons with a U may settle in several states, and this is the lowest that a search found in this cell."]}}